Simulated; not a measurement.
{"fragment": "HF", "formula": "HF", "covered_by": "O*, 12 in the cell, or 11.9 a nm²", "face": "Rh(111)", "about": "Part of a network of reactions for the thermal atomic layer deposition of Rh on itself. The slab was cut from the crystal at rev-vdW-DF2's lattice (a = 3.811 Å), and is 6.6 Å thick, with its lowest 50% of atoms held. In rev-vdW-DF2's tests of this slab with Cl, CO and an adatom, a finer k-mesh than the energies' moved an energy of adsorption by up to 0.01 eV (0.6%), a wider cell (where the site was the same) by 0.04 eV (2.1%), and more held layers by 0.06 eV (3.0%), where the percentages are of those energies' mean size. The clean slab has no moment in rev-vdW-DF2, but r²SCAN+rVV10 has a magnetic state that is 3 meV an atom lower, which isn't used.", "method": "Plane-wave PAW DFT in our DFT code. rev-vdW-DF2 made the structures and vibrations, from starts that learned potentials proposed, and r²SCAN+rVV10, optB88-vdW and RPBE are single points on those structures. optB88-vdW is close kin to rev-vdW-DF2, so their agreement shows little. RPBE has no dispersion, so it binds large fragments too weakly, to the slab and to each other. A star marks what is adsorbed. Energies are electronic, with no zero-point energy unless they say so. PET-MAD ran with D3 dispersion. The slab is Rh64, with its lowest 32 atoms held, in a cell of 1.01 nm² by 22.5 Å, with a dipole correction. Its k-mesh is 2×2 shifted for structures and 3×3 shifted for energies, which are extrapolated from a Gaussian smearing of 0.2 eV. Each energy had a search for lower electronic states. rev-vdW-DF2's also tested for a magnet, and the other methods have spin only where it found one. In a bond or a structure the slab's atoms are marked (s) and the layer's (l), and z is from the slab's highest atom under the layer alone. Atoms count as bonded within 1.22 times the sum of their covalent radii plus 0.1 Å, and hollows of different stacking aren't told apart. Wavenumbers are with the slab held still, so by the reduced mass the stretch of a bond to one of its atoms is too low, by up to about half where that atom is much the lighter. The layer is held still too, so the stretch of a heavy atom's bond to one of its light atoms can be several times too low. The layer's copies are spectators, and whatever the equation names is added to them. Every structure has that same count, which stay whole on the slab but are arranged anew, and its energy is taken against the layer alone, as its own search arranged it, which needn't be the lowest way. What is added can squeeze the spectators into the rest of a small cell, which can cost more than on a wide face at this coverage. Only a metal atom that is added, bare or in a complex, may bond to spectators, and not if one of its ligands is their like. Any other bond to one counts as another species, and so as another step. Whether such a layer would form, or last at a process's temperature, isn't tested here.", "the_layer_alone_in_rev-vdW-DF2": {"copies_by_their_bonds": {"O to 3 Rh": 12}}, "known_errors": ["Against 9 binding energies of H, O and small molecules on Ru, Rh and Ir, derived from measurements, the mean absolute error was 0.33 eV (29% of the mean size) in rev-vdW-DF2, 0.49 (43%) in r²SCAN+rVV10, 0.33 (29%) in optB88-vdW and 0.29 (25%) in RPBE. In rev-vdW-DF2, all of them were too strong. RPBE's error is mostly that of NH₃ and two alkanes, which it binds too weakly or not at all. In rev-vdW-DF2, 7 differences between them of over 0.2 eV (0.61 on average) were 25% off, and 100% had the right sign. So rev-vdW-DF2 missed our pass mark (0.2 eV and 25%, with differences under 50% off and 85% right in sign). Trends between faces are barely tested. No measured case had a halogen, a precursor or a large ligand, or was on Mo or a compound.", "That check is of clean faces. Among spectators only two values were checked, water's binding among O on Ru and CO's barrier to burning among O on Rh (with 0.44 of a layer, against the measured 0.5), and the mean absolute error was 0.18 eV (20% of the mean size) in rev-vdW-DF2, 0.33 (37%) in r²SCAN+rVV10, 0.18 (21%) in optB88-vdW and 0.27 (30%) in RPBE. These are too few for a pass.", "A lower arrangement may exist. A fragment that is no step's reactant has seldom had such a start.", "Of 161 random states and tops on covered faces, a search twice as long from another seed found one lower by over 0.1 eV for 29 (18%), by 1.12 eV at most, and only a higher one for 25. It found one for 1 of the 2 that had none.", "In 14 random cases with no spin in the narrower cells, VASP's r²SCAN+rVV10 gave the saddles' heights over their two ends within 0.008 eV of this program's on average (1.0% of their mean size), and 0.04 eV at worst."], "search": "The learned potential PET-MAD relaxed 72 starts, and then 32 changes to the lowest. Another learned potential relaxed the lowest again. DFT relaxed 5 of the proposed structures.", "reaction": "HF(g) → HF*", "its_energy_eV": {"covered": {"rev-vdW-DF2": -0.18, "r²SCAN+rVV10": -0.28, "optB88-vdW": -0.24, "RPBE": -0.01, "range": "0.27 eV, 152% of their mean size (0.10 eV without RPBE)", "signs": "too near zero to tell"}, "clean": {"rev-vdW-DF2": -0.19, "r²SCAN+rVV10": -0.25, "optB88-vdW": -0.21, "RPBE": -0.05}}, "rise_from_the_clean_face_eV": {"rev-vdW-DF2": 0.01, "r²SCAN+rVV10": -0.03, "optB88-vdW": -0.03, "RPBE": 0.04, "range": "0.07 eV, of values near zero (0.04 eV without RPBE)", "signs": "too near zero to tell"}, "in_rev-vdW-DF2": {"bonded": "it lies clear of the slab", "bonded_on_the_clean_face": "no bond to the slab", "bonds_to_the_slab_Å": "none, and the nearest contact is 3.06 Å", "own_bonds_Å": {"F1–H2": 0.94}, "bader_charge_e": -0.02, "bader_charges_e": {"F1": -0.72, "H2": 0.7}, "work_function_eV": {"the_layer_alone": 6.73, "with_it": 6.97}, "wavenumbers_cm-1": "15 51 129 466 482 3671", "to_the_nearest_spectators_Å": ["H2–O(l) 1.84", "F1–O(l) 3.09", "H2–O(l) 3.13"], "structure_Å": "F1 0.00 0.00 3.01; H2 -0.79 0.37 2.65; O(l) -1.75 0.77 1.13; O(l) 2.01 -1.43 1.14; O(l) -0.56 3.07 1.10"}, "run_times": ["a search for a fragment's layers with the learned potential PET-MAD (84 atoms): 712 s on 16 vCPUs (AMD EPYC).", "anneals by molecular dynamics, and relaxations with a learned potential, and not DFT (76 atoms): 110 s on one shared H100.", "relaxations with a learned potential, and not DFT, 2 runs (76 to 78 atoms): 1 s each on one shared H100.", "rev-vdW-DF2 relaxation of a slab in our DFT code, 9 runs (76 to 78 atoms): 27 to 231 s each on 16 vCPUs (AMD EPYC, Intel Xeon).", "rev-vdW-DF2 single point on a slab in our DFT code, with a search for lower electronic states, 3 runs (76 to 78 atoms): 16 to 515 s each on 16 vCPUs (AMD EPYC, Intel Xeon).", "a search for a fragment's poses with the learned potential PET-MAD (66 atoms): 95 s on 16 vCPUs (AMD EPYC).", "a search for a fragment's poses among spectators with the learned potential PET-MAD (78 atoms): 236 s on 16 vCPUs (AMD EPYC).", "r²SCAN+rVV10 single point on a slab in our DFT code, with a search for lower electronic states, 2 runs (76 to 78 atoms): 114 to 159 s each on 16 vCPUs (AMD EPYC).", "optB88-vdW single point on a slab in our DFT code, with a search for lower electronic states, 2 runs (76 to 78 atoms): 37 to 102 s each on 16 vCPUs (AMD EPYC).", "RPBE single point on a slab in our DFT code, with a search for lower electronic states, 2 runs (76 to 78 atoms): 30 to 92 s each on 16 vCPUs (AMD EPYC, Intel Xeon).", "rev-vdW-DF2 force constants of an adsorbate by finite differences in our DFT code (78 atoms): 237 s on 16 vCPUs (Intel Xeon)."]}